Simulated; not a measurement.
{"formula": "La2Rh3IrSi4", "space_group": "P-4m2", "property": "Bader charges", "method": {"name": "r²SCAN, with Bader's analysis of the density", "program": "our DFT code", "known_error": "In our tests on over 100 crystals, our DFT code's and VASP's mean charges of an element differed by 0.01 e in the median, and by about 0.3 e at most, in perchlorates, where our DFT code's match a calculation with all the electrons."}, "notes": ["Sites are numbered by element in the order of the structure's list, and are given only where an element's atoms differ by 0.05 e or more.", "A Bader charge is not an oxidation state: in a salt it's usually smaller, and in an alloy it also counts how the atoms share the space.", "Our own script averages the atoms' charges, and gives any maximum of the density on a bond between two like atoms of a non-metal or metalloid to those atoms.", "Electrons between the atoms, as in an electride, count as an atom's unless the density has a maximum there.", "The values leave out spin–orbit coupling."], "structure": {"cell": {"a": 4.193, "c": 9.984}, "sites": [["La", "2g", 0, 0.5, 0.2572], ["Rh", "1a", 0, 0, 0], ["Rh", "2g", 0, 0.5, 0.6252], ["Ir", "1b", 0.5, 0.5, 0], ["Si", "1c", 0.5, 0.5, 0.5], ["Si", "1d", 0, 0, 0.5], ["Si", "2g", 0, 0.5, 0.8744]], "relaxed_in": "r²SCAN", "starting_structure": "a calculated one from the Alexandria database"}, "values": {"mean_charges_e": {"La": 1.59, "Rh": -1.17, "Ir": -1.48, "Si": 0.46}, "charges_of_unlike_sites_e": {"Rh1": -0.81, "Rh2": -1.35, "Si1": 0.38, "Si2": 0.37, "Si3": 0.53}, "mean_basin_volumes_Å3": {"La": 19.7, "Rh": 20.0, "Ir": 22.4, "Si": 13.4}}, "ground_state": {"method": "r²SCAN", "program": "our DFT code", "energy_above_hull_meV_per_atom": 47, "magnetic_order": "none"}, "notes_on_the_results": {"notes": ["The remaining notes are on the crystal's structure and ground state.", "Another structure of this formula, one built by analogy with a form of Nd₂RuRh₃Si₄, in space group P-4m2 too but with its atoms arranged differently, lies 47 meV per atom below the crystal."]}, "run_times": {"this_property": ["Our DFT code, r²SCAN single point with Bader charges (10 atoms, 486 k-points): 70 s on 4 vCPUs (Intel Xeon)."]}}